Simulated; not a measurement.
{"formula": "PdAu3In3Sn3", "space_group": "P3m1", "property": "band gap", "method": {"name": "HSE06, without phonons or spin–orbit coupling", "program": "dft", "known_error": "In our tests HSE06 closed several narrow gaps, of up to 0.3 eV, and an optical one of 0.75 eV. A zero can also be false where the real crystal has a lower symmetry."}, "values": {"band_gap_eV": 0.0, "band_gap_with_spin_orbit_eV": null}, "structure": {"cell": {"a": 4.46, "c": 13.313}, "sites": [["Pd", "1a", 0, 0, 0], ["Au", "1a", 0, 0, 0.2068], ["Au", "1b", "1/3", "2/3", 0.4998], ["Au", "1b", "1/3", "2/3", 0.7132], ["In", "1a", 0, 0, 0.421], ["In", "1b", "1/3", "2/3", 0.283], ["In", "1b", "1/3", "2/3", 0.9332], ["Sn", "1a", 0, 0, 0.7954], ["Sn", "1c", "2/3", "1/3", 0.0941], ["Sn", "1c", "2/3", "1/3", 0.603]], "relaxed_in": "r²SCAN", "starting_structure": "a calculated one, made by putting other elements into a structure from the Materials Project or the Crystallography Open Database and relaxing it with the learned potential PET-OMat"}, "ground_state": {"method": "r²SCAN", "program": "dft", "energy_above_hull_meV_per_atom": 17, "band_gap_eV": 0.0, "band_gap_with_spin_orbit_eV": 0.0, "magnetic_order": "none"}, "notes_on_the_results": {"notes": ["HSE06 with spin–orbit coupling wasn't run, since so plain a metal would have no gap with it either."]}, "run_times": {"this_property": ["HSE06 single point with band energies (10 atoms, 72 k-points, bands at 4 k-points): 59 s on 16 vCPUs (AMD EPYC)."]}}